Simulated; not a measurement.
{"material": "amorphous SiO₂/largely crystalline HfO₂ with an oxide layer of 75% V and 25% La", "family": "dipole layers between amorphous silica and largely crystalline hafnia", "design": {"dopant": "La", "codopant": "V", "share": 75}, "added_cations_1e14_per_cm2": {"La": 1.81, "V": 5.44}, "method": "Learned potentials made this structure. NEP89 quenched the two films, and PET-MAD relaxed them, and then, with every mass set to 25 u, melted the middle of the stack at 5000 K, held it at 3200 K for 4.5 ps, cooled it to 1400 K in 9 ps and then to 100 K, and relaxed it. r²SCAN at 500 eV (PAW, Γ point, dipole correction) then relaxed it for up to 12 steps, towards 0.12 eV/Å. Atoms tagged 0 stayed where the potentials put them, and those tagged 2 moved as one body. The undoped stacks' and crystalline oxides' values were calculated beforehand in the DFT code, with the same PAW files. A threshold shift is the vacuum step of a blank, which is the same stack with a layer of HfO₂, less this stack's.", "check_against_measurements": "This method missed its check: for six elements, differences between mean shifts were 0.32 V off, where 0.25 was allowed and predicting no change gives 0.44. That supports a large change's direction, and not its size. The other quantities are unchecked. No measured shift was compared for V.", "limits": "There is no silicon channel, gate metal or fixed charge, and the layer was put at the interface by hand. The potentials have no explicit long-range electrostatics. PET-MAD's energies favour large dipoles more than r²SCAN's do, so it probably exaggerates differences between layers. The slab's free faces can set its gap. The melt's height is fixed by an assumed volume for each oxide, which the added thickness mostly repeats.", "note": "This is one small glass. Its step scatters from glass to glass by 0.6 to 1.2 V, depending on the layer, so only the mean of many is a prediction. A state's shares are as the DFT code divides it among the atoms, and another division would give other shares.", "zero_of_the_shifts": "The blank only adds HfO₂ to HfO₂, which should shift nothing, yet its vacuum step lies 0.26 ± 0.05 V from that of the stack with no layer, for an unknown cause. So the zero of these shifts is unsure by about that much, and those from the blank were mostly more negative than the measured ones.", "threshold_shift_of_all_cells_V": {"mean": -0.343, "standard_error": 0.073, "cells": 127, "mean_from_the_stack_with_no_layer": -0.077}, "r2SCAN": {"vacuum_step_hafnia_less_silica_eV": -1.384, "slab_gap_eV": 2.104, "highest_filled_state_shares": {"Si": 0.0, "O": 0.95, "Hf": 0.04, "V": 0.0, "La": 0.01}, "lowest_empty_state_shares": {"Si": 0.0, "O": 0.24, "Hf": 0.02, "V": 0.74, "La": 0.0}, "threshold_shift_V": 0.532, "largest_force_left_eV_per_angstrom": 0.112, "dopants": {"La": {"effective_coordination_number": 5.81, "oxygen_bond_angstrom": 2.446, "share_of_its_oxygens_on_Si": 0.0, "share_of_its_oxygens_on_Hf": 0.85}, "V": {"effective_coordination_number": 3.69, "oxygen_bond_angstrom": 1.71, "share_of_its_oxygens_on_Si": 0.22, "share_of_its_oxygens_on_Hf": 0.48}}, "Si_O_Si_bridges": 45, "oxygens_on_one_Si": 6, "O_O_bonds": 0}, "structure_from_the_learned_potentials": {"cell_angstrom": [10.5, 10.5, 30.0], "elements": "Si O Si O O O O O O Si O O O O Si Si O Si O Si O O O O Si O Si Si O O Si O O Si Si Si O O O Si O Si O O O Si Si Si Si O O O O O O O O O O O Si Si O O Si O O Si O O O O O O O Hf Hf O O Hf O O O Hf O O Hf O Hf O O Hf O Hf O O Hf Hf O O Hf O O Hf O O O O Hf Hf Hf O O O O O Hf O Hf O O O O O O O O Hf Hf O O O Hf Hf Hf O O O O O O Hf Hf O V V O O O O V La V O V O O O V O O O O O O O La O O O", "tags": "00010100001101010001111001111001111101100101001000011001000111011110001111212111112121212121211111221211212122221112212222211211122122121222122211111111111111111111111111", "positions_angstrom": [[9.522, 5.212, 6.506], [1.116, 10.161, 7.717], [8.882, 2.516, 6.499], [0.734, 0.116, 11.501], [2.77, 6.05, 5.674], [9.308, 8.019, 18.528], [8.828, 3.955, 5.722], [6.67, 3.954, 9.072], [2.35, 8.626, 5.792], [1.227, 9.735, 6.127], [10.358, 7.37, 13.706], [8.473, 6.199, 12.309], [7.623, 1.512, 6.232], [4.364, 8.08, 10.292], [9.323, 7.994, 6.446], [3.379, 4.419, 9.259], [2.025, 3.406, 5.411], [4.542, 7.228, 8.957], [2.175, 1.933, 7.462], [10.405, 1.353, 10.854], [8.816, 1.03, 10.715], [0.417, 1.585, 9.341], [0.324, 2.659, 11.661], [5.944, 7.46, 8.138], [6.15, 8.318, 6.758], [5.417, 8.381, 12.574], [8.716, 7.218, 13.583], [10.396, 8.041, 9.484], [2.693, 0.344, 9.698], [8.635, 5.38, 7.874], [1.447, 2.0, 6.005], [6.98, 9.607, 10.678], [6.225, 2.09, 10.974], [6.74, 9.286, 12.26], [9.517, 5.594, 11.236], [1.327, 3.936, 11.657], [1.71, 0.561, 5.284], [4.245, 3.091, 9.568], [2.911, 7.184, 12.559], [3.375, 7.465, 6.242], [9.518, 6.581, 5.664], [5.921, 1.724, 12.518], [7.717, 8.217, 6.338], [4.329, 5.706, 9.518], [3.365, 7.484, 7.867], [2.111, 4.739, 6.388], [1.971, 9.851, 10.79], [8.258, 4.146, 8.849], [6.875, 0.624, 7.399], [3.033, 4.495, 7.683], [9.944, 7.774, 7.952], [6.438, 0.229, 12.96], [0.326, 5.124, 12.055], [5.924, 9.937, 6.851], [8.842, 2.826, 8.097], [9.401, 9.142, 10.063], [4.935, 7.755, 5.787], [0.576, 4.932, 6.886], [10.242, 9.147, 5.758], [1.378, 8.542, 9.987], [8.265, 10.228, 9.876], [5.787, 2.664, 9.52], [5.98, 1.523, 8.391], [10.092, 6.659, 10.198], [3.96, 8.221, 11.862], [8.881, 4.397, 10.33], [7.982, 8.643, 13.084], [1.67, 0.915, 8.614], [10.326, 1.927, 6.128], [8.086, 10.448, 8.244], [2.082, 4.276, 10.242], [3.122, 9.605, 11.871], [6.296, 10.065, 17.837], [5.525, 7.375, 15.652], [1.439, 4.714, 24.711], [6.759, 5.962, 16.461], [8.444, 6.158, 23.181], [9.366, 9.759, 16.241], [4.995, 1.292, 21.038], [3.781, 7.227, 16.582], [4.76, 5.406, 17.077], [1.72, 0.934, 20.879], [6.687, 2.323, 22.705], [10.344, 4.588, 20.625], [1.432, 2.27, 24.649], [1.678, 1.714, 17.557], [3.188, 3.566, 24.288], [1.401, 6.202, 21.136], [6.689, 3.573, 24.292], [3.74, 0.9, 18.626], [4.942, 9.964, 24.708], [3.045, 2.537, 20.612], [10.186, 7.566, 22.69], [5.546, 10.349, 19.581], [8.559, 6.332, 20.977], [8.567, 3.387, 20.684], [6.475, 3.09, 20.703], [2.039, 10.32, 19.292], [6.692, 10.293, 22.895], [8.445, 9.97, 24.706], [6.761, 6.904, 20.154], [3.192, 5.037, 22.896], [10.334, 3.103, 18.924], [3.296, 0.64, 16.547], [10.188, 10.292, 22.884], [1.151, 4.157, 16.567], [3.187, 2.316, 22.7], [3.956, 9.275, 16.414], [4.942, 0.907, 23.186], [10.192, 8.819, 24.274], [1.44, 0.904, 23.173], [10.181, 2.32, 22.694], [3.254, 6.803, 18.638], [6.822, 8.905, 20.281], [5.12, 1.295, 15.863], [8.44, 2.278, 24.657], [4.942, 6.155, 23.185], [6.435, 4.785, 19.525], [3.193, 8.818, 24.278], [6.702, 7.571, 22.699], [3.195, 7.564, 22.695], [3.194, 10.289, 22.887], [4.936, 4.716, 24.716], [3.763, 9.276, 19.963], [8.651, 0.618, 21.085], [1.441, 7.522, 24.644], [4.562, 3.824, 20.733], [2.852, 7.492, 20.538], [8.94, 1.676, 19.497], [8.452, 7.527, 24.656], [6.691, 5.043, 22.902], [8.708, 5.618, 17.232], [8.44, 0.911, 23.179], [1.441, 6.15, 23.177], [4.453, 5.131, 19.034], [4.935, 2.273, 24.662], [1.552, 9.772, 17.294], [4.947, 7.523, 24.654], [8.441, 4.721, 24.713], [10.191, 5.037, 22.892], [4.799, 6.508, 20.783], [6.697, 8.82, 24.284], [10.187, 3.567, 24.284], [1.443, 9.964, 24.699], [9.951, 6.542, 17.803], [1.336, 3.339, 17.913], [1.253, 8.675, 20.102], [2.366, 3.768, 12.866], [4.314, 1.782, 12.741], [6.575, 7.002, 18.203], [3.315, 2.688, 13.886], [6.511, 9.618, 15.8], [10.35, 9.253, 17.388], [7.973, 6.782, 14.936], [1.671, 7.508, 13.905], [6.944, 1.757, 19.279], [6.783, 3.922, 16.146], [2.442, 6.675, 15.232], [6.445, 2.459, 15.37], [1.874, 9.024, 14.26], [6.614, 2.708, 13.597], [2.523, 1.542, 14.904], [2.898, 3.758, 18.791], [7.659, 1.434, 15.722], [1.442, 3.6, 21.031], [0.353, 7.512, 16.717], [9.463, 8.879, 20.764], [10.098, 10.493, 18.843], [0.338, 5.614, 18.919], [4.281, 3.603, 14.773]]}, "structure_after_r2SCAN": {"cell_angstrom": [10.5, 10.5, 30.0], "elements": "Si O Si O O O O O O Si O O O O Si Si O Si O Si O O O O Si O Si Si O O Si O O Si Si Si O O O Si O Si O O O Si Si Si Si O O O O O O O O O O O Si Si O O Si O O Si O O O O O O O Hf Hf O O Hf O O O Hf O O Hf O Hf O O Hf O Hf O O Hf Hf O O Hf O O Hf O O O O Hf Hf Hf O O O O O Hf O Hf O O O O O O O O Hf Hf O O O Hf Hf Hf O O O O O O Hf Hf O V V O O O O V La V O V O O O V O O O O O O O La O O O", "tags": "00010100001101010001111001111001111101100101001000011001000111011110001111212111112121212121211111221211212122221112212222211211122122121222122211111111111111111111111111", "positions_angstrom": [[9.522, 5.212, 6.506], [1.116, 10.161, 7.717], [8.882, 2.516, 6.499], [0.781, 0.1, 11.496], [2.77, 6.05, 5.674], [9.677, 8.31, 18.431], [8.828, 3.955, 5.722], [6.67, 3.954, 9.072], [2.35, 8.626, 5.792], [1.227, 9.735, 6.127], [10.56, 7.507, 13.57], [8.568, 6.322, 12.273], [7.623, 1.512, 6.232], [4.424, 8.115, 10.27], [9.323, 7.994, 6.446], [3.376, 4.422, 9.26], [2.025, 3.406, 5.411], [4.542, 7.228, 8.957], [2.175, 1.933, 7.462], [10.452, 1.348, 10.877], [8.865, 1.02, 10.728], [0.434, 1.592, 9.355], [0.402, 2.635, 11.698], [5.944, 7.46, 8.138], [6.15, 8.318, 6.758], [5.511, 8.451, 12.553], [8.927, 7.352, 13.505], [10.447, 8.045, 9.469], [2.718, 0.359, 9.679], [8.635, 5.38, 7.874], [1.447, 2.0, 6.005], [7.02, 9.632, 10.653], [6.31, 2.085, 10.918], [6.832, 9.348, 12.241], [9.565, 5.618, 11.21], [1.358, 3.946, 11.657], [1.71, 0.561, 5.284], [4.25, 3.1, 9.581], [3.032, 7.248, 12.561], [3.375, 7.465, 6.242], [9.518, 6.581, 5.664], [6.05, 1.795, 12.476], [7.717, 8.217, 6.338], [4.31, 5.719, 9.534], [3.365, 7.484, 7.867], [2.111, 4.739, 6.388], [2.025, 9.857, 10.775], [8.258, 4.146, 8.849], [6.875, 0.624, 7.399], [3.033, 4.495, 7.683], [9.944, 7.774, 7.952], [6.549, 0.298, 12.947], [0.326, 5.101, 12.063], [5.924, 9.937, 6.851], [8.842, 2.826, 8.097], [9.443, 9.136, 10.054], [4.935, 7.755, 5.787], [0.576, 4.932, 6.886], [10.242, 9.147, 5.758], [1.432, 8.551, 9.971], [8.315, 10.234, 9.864], [5.789, 2.669, 9.504], [5.98, 1.523, 8.391], [10.198, 6.643, 10.164], [4.059, 8.285, 11.84], [8.884, 4.427, 10.328], [8.109, 8.754, 13.053], [1.67, 0.915, 8.614], [10.326, 1.927, 6.128], [8.086, 10.448, 8.244], [2.064, 4.273, 10.217], [3.206, 9.656, 11.837], [6.661, 10.343, 17.709], [5.866, 7.536, 15.541], [1.855, 5.039, 24.604], [7.09, 6.14, 16.397], [8.861, 6.484, 23.074], [9.755, 10.036, 16.147], [5.413, 1.605, 20.922], [4.142, 7.435, 16.491], [5.11, 5.599, 16.999], [2.139, 1.253, 20.785], [7.104, 2.648, 22.598], [10.76, 4.901, 20.536], [1.849, 2.595, 24.542], [2.081, 1.944, 17.546], [3.604, 3.891, 24.181], [1.813, 6.519, 21.026], [7.105, 3.898, 24.185], [4.168, 1.12, 18.473], [5.358, 10.289, 24.601], [3.451, 2.862, 20.527], [10.602, 7.891, 22.584], [5.956, 10.647, 19.462], [8.964, 6.653, 20.87], [8.972, 3.691, 20.576], [6.891, 3.381, 20.593], [2.436, 10.633, 19.2], [7.108, 10.618, 22.788], [8.861, 10.296, 24.599], [7.158, 7.206, 20.045], [3.608, 5.362, 22.789], [10.757, 3.408, 18.845], [3.664, 0.831, 16.451], [10.605, 10.617, 22.777], [1.536, 4.351, 16.454], [3.603, 2.641, 22.593], [4.326, 9.472, 16.27], [5.359, 1.232, 23.079], [10.608, 9.144, 24.167], [1.856, 1.229, 23.066], [10.597, 2.645, 22.587], [3.66, 7.089, 18.553], [7.238, 9.204, 20.148], [5.453, 1.525, 15.716], [8.857, 2.603, 24.55], [5.359, 6.48, 23.078], [6.845, 5.076, 19.422], [3.61, 9.143, 24.171], [7.119, 7.896, 22.592], [3.612, 7.889, 22.588], [3.61, 10.614, 22.78], [5.352, 5.041, 24.609], [4.17, 9.587, 19.891], [9.052, 0.932, 20.981], [1.858, 7.848, 24.537], [4.976, 4.133, 20.651], [3.266, 7.814, 20.436], [9.35, 1.977, 19.392], [8.868, 7.852, 24.549], [7.108, 5.368, 22.795], [9.03, 5.853, 17.233], [8.856, 1.236, 23.072], [1.858, 6.475, 23.07], [4.856, 5.426, 18.961], [5.351, 2.598, 24.555], [1.944, 9.994, 17.213], [5.364, 7.848, 24.547], [8.858, 5.046, 24.606], [10.607, 5.362, 22.785], [5.218, 6.818, 20.707], [7.114, 9.146, 24.177], [10.604, 3.892, 24.177], [1.859, 10.289, 24.592], [10.29, 6.816, 17.71], [1.746, 3.588, 17.83], [1.66, 8.985, 19.998], [2.45, 3.872, 12.825], [4.456, 1.906, 12.715], [6.856, 7.272, 18.102], [3.485, 2.868, 13.837], [6.858, 9.79, 15.688], [10.726, 9.519, 17.294], [8.305, 6.95, 14.92], [1.861, 7.63, 13.929], [7.358, 2.044, 19.163], [7.113, 4.112, 16.0], [2.73, 6.848, 15.225], [6.793, 2.628, 15.242], [2.066, 9.159, 14.221], [6.823, 2.815, 13.461], [2.748, 1.726, 14.894], [3.302, 4.036, 18.7], [8.023, 1.617, 15.555], [1.861, 3.932, 20.953], [0.661, 7.772, 16.581], [9.861, 9.196, 20.668], [10.49, 10.792, 18.736], [0.732, 5.934, 18.809], [4.463, 3.829, 14.651]]}, "run_times": ["melt and quench of 2 cells with the learned potential PET-MAD, 64 runs (170 atoms): 3,049 to 9,246 s each on 4 vCPUs (AMD EPYC).", "r²SCAN relaxation, 128 runs (170 atoms): 120 to 1,245 s each on 16 vCPUs (AMD EPYC, Intel Xeon).", "HSE06 single point, 4 runs (170 atoms): 857 to 1,393 s each on 16 vCPUs (AMD EPYC, Intel Xeon)."]}